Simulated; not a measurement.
{"stack_from_the_bottom_up": "Al(111) | about 7.5 F atoms per nm² | Al(111)", "subject": "The electrical resistance and the adhesion of a join that holds foreign atoms, such as an etch, a precursor or the air leaves, as at the floor of a via in a chip's wiring.", "series": ["Conductors on both sides of about 7.5 F atoms per nm² (what changes is the conductor)", "About 7.5 foreign atoms per nm² between two crystals of Al(111) (what changes is their element)"], "method": {"structure": "Plane-wave PAW r²SCAN in our DFT code, at 0 K, with a smooth cutoff centred on 570 eV and no spin–orbit coupling. The slab has 96 atoms and 62 Å², with vacuum beyond it and a dipole correction. Its crystals share one plane lattice, at which each bulk was relaxed along the normal. Each lead's outer planes keep that bulk's spacing, and the upper ones move as one block. The rest was relaxed with 12 k-points in the plane and 0.2 eV of Gaussian smearing, without spin.", "search": "The learned potentials PET-MAD-XS and PET-MAD proposed forms, in 1,170 relaxations and short anneals. Those varied each crystal's translation and twin, the foreign atoms' places, and the number of each lead's atoms at its face (by whole formula units), which come from or go to its bulk. 4 of 4 independent searches ended within 0.01 J/m² of PET-MAD's lowest. r²SCAN relaxed 13 forms, and the lowest that kept both leads' crystals whole is given. The faces, their orientation and the repeat were chosen, and the foreign atoms were kept at the join and from forming a gas's molecules, so their loss wasn't tried.", "resistance": "Landauer transmission at zero bias between two semi-infinite perfect crystals, from plane-wave PAW DFT in our DFT code, in r²SCAN, PBEsol and LAK (the meta-GGA of Lebeda, Aschebrock and Kümmel), all on one structure. The junction's potential comes from a slab of 186 atoms, with about 15 Å or more of each crystal, k-points that span 38 Å or more, a Gaussian smearing of 0.1 eV and no search for lower electronic states. Each crystal's potential comes from a bulk run of its own. The plane waves fade out smoothly around 570 eV in r²SCAN, 510 eV in PBEsol and 570 eV in LAK. The conductance per area, G, is averaged over the electrons' energies at 300 K, with the atoms at rest, and is summed over 100 inequivalent k-points in r²SCAN, on a fixed mesh of 14×14. With G₁ and G₂ the perfect crystals' ballistic conductances, the specific resistance is 1/G − (1/G₁ + 1/G₂)/2, a formula that takes the arriving electrons' directions to be randomised. 1 fΩ m² is 10⁻¹⁵ Ω m².", "adhesion": "The work of separation is the least that was found for a cut at the join, with the foreign atoms free to take any place on either face, so a fast crack may need more. The leads' atoms only relax after each such move, though that can rebuild a face. None comes from or goes to the bulk on parting, so the faces keep any vacancies of the join. The potentials relaxed 1,182 partings, and r²SCAN their best 6. Those came from two independent searches, whose works agreed within 0.01 J/m². They tried other places for the foreign atoms only in cuts that ran among them or within about a plane of the nearest, though then from any depth, and only relaxed the other cuts. Each half keeps the stack's plane lattice, and was shaken and relaxed by r²SCAN, with no other search for reconstructions. The energies are single points with 28 k-points and 0.15 eV of smearing, extrapolated to none, each with a search for lower electronic states, which tries other magnetic orders in r²SCAN only. PBEsol and RPBE use r²SCAN's structures, scaled evenly to their own mean volume of the two leads."}, "checks_and_errors": {"resistance": "This method missed its lab check. On sharp joins of 27 pairs of elemental metals, the main method differed from the resistances measured in cold, mostly sputtered multilayers by a factor of 1.8 on average, with 16 too high, and several off by over threefold. A magnet counted by a quarter of the sum of its two spins' resistances. Without the 4 pairs that mix most in those samples the mean factor was 1.6. Where two pairs' measurements differ by over 75%, it ordered them rightly 83% of the time. Through a layer of h-BN it was many orders of magnitude under the one measurement, whose transferred sheet may not have been in clean contact. We found no usable measurement for a conducting liner, a residue or a compound's join. As a second code, SIESTA with TBtrans repeated 88 of our smaller junctions in PBEsol, on the same structures and by the same formula. Of those, 53 had a liner or residue, and 81 were drawn at random. It gave no result on 2 more. It hadn't finished 2 more. Our DFT code's whole resistance differed from SIESTA's by a median 1.9%, and by at most 17%.", "adhesion": "Works of adhesion missed our lab check, on 12 similar pairs, nearly all with Cu. Clean cells at 0 K differed from the measurements, most of which were made hot, by 99% of their size on average (10 too high).", "our_tests_of_these_stacks": "In 12 stacks, longer leads with refined k-points moved the resistance by under 4%, but by 9% through graphene. In eight, denser k-points moved the work by under 1%. The structure is far less sure. Nearly tied forms have differed twofold in resistance. In ten such joins a repeat of 1.6 to 2 times the area, with nearly the same amount, changed the resistance by a median 11% and by up to 33%. It changed the work by a median 11% and by up to 43%, except that the weakest join's doubled. Those changes include any misses of the searches. In 12 drawn at random, a search of twice the effort from another seed ended over 0.01 J/m² lower twice and higher twice, by up to 0.09 J/m² (about 4% of a typical work). ", "limits": "A join with foreign atoms is in the lowest form that was found with the conductors' faces free to rearrange, and not as a process would leave it. Leads of one conductor are aligned or twinned, so their clean join has no ordinary grain boundary and little or no resistance, whereas two conductors' has its own. The repeat is too small for wide islands. Semilocal functionals can make an oxide or a halide conduct too well."}, "layers_in_r²SCAN": {"lower Al": {"crystal": "fcc", "surface_cells": 9, "principal_strains_in_the_plane_percent": [0.0, 0.0], "strain_along_the_normal_percent": 0.0}, "F": {"atoms": {"F": 5}, "atoms_per_nm2": 8.0, "range_of_their_heights_A": 0.0}, "upper Al": {"crystal": "fcc", "surface_cells": 9, "principal_strains_in_the_plane_percent": [0.0, 0.0], "strain_along_the_normal_percent": 0.0, "least_angle_between_its_closest_rows_and_those_of_the_crystal_below_deg": 0, "orientation": "the lower lead's, turned by 180° about the normal"}, "the_conductor's_atoms_at_the_join_beyond_two_perfect_faces": 1}, "resistance": {"by_method": {"r²SCAN": {"specific_resistance_fOhm_m2": 1.9, "conductance_per_fOhm_m2": 0.382, "perfect_crystal's_ballistic_conductance_per_fOhm_m2": 1.4, "percent_of_channels_reflected": 72.7, "change_in_the_resistance_on_every_other_k_point_percent": 2.8}, "PBEsol": {"specific_resistance_fOhm_m2": 1.79, "conductance_per_fOhm_m2": 0.4055, "perfect_crystal's_ballistic_conductance_per_fOhm_m2": 1.48, "percent_of_channels_reflected": 72.5, "change_in_the_resistance_on_every_other_k_point_percent": 2.0}, "LAK": {"specific_resistance_fOhm_m2": 1.98, "conductance_per_fOhm_m2": 0.3689, "perfect_crystal's_ballistic_conductance_per_fOhm_m2": 1.37, "percent_of_channels_reflected": 73.1, "change_in_the_resistance_on_every_other_k_point_percent": 3.9}}, "range_across_methods_as_percent_of_their_mean": 10.3, "what_it_adds_to_a_via_of_10_by_10_nm_in_r²SCAN_ohm": 19.0}, "adhesion": {"the weakest cut": {"work_of_separation_J_m2": {"r²SCAN": 0.41, "PBEsol": 0.47, "RPBE": 0.1}, "F_atoms_on_each_half": {"lower": 5, "upper": 0}, "outer_layers_of_each_relaxed_half_ending_at_its_face": {"lower": "9 Al / 4 F + 1 Al (over 0.7 Å) / 1 F", "upper": "9 Al / 9 Al"}, "work_functions_of_the_parted_faces_in_r²SCAN_eV": {"lower half": 5.43, "upper half": 4.11}}}, "other_low_forms": [{"upper_lead's_orientation": "turned by 180° about the normal from the given form's", "r²SCAN_energy_over_the_given_form_J_m2": 0.002, "r²SCAN_specific_resistance_fOhm_m2": 1.89}, {"r²SCAN_energy_over_the_given_form_J_m2": 0.004, "r²SCAN_specific_resistance_fOhm_m2": 1.94}], "with_copper_for_comparison": {"Cu(111) | about 7.5 F atoms per nm² | Cu(111)": {"specific_resistance_fOhm_m2": {"r²SCAN": 1.11, "PBEsol": 1.05, "LAK": 1.14}, "work_of_separation_J_m2": {"r²SCAN": 1.47, "PBEsol": 1.47, "RPBE": 0.62}, "notes": ["On parting, 1 Cu of the leads moved by over 1 Å (up to 2.7), and the work includes whatever that rebuilding gains."]}}, "bonds_and_charges_in_r²SCAN": {"F": {"its_atoms": {"F": {"atoms": 5}}, "their_neighbours": {"F-F": {"shortest_A": 2.74}, "F-Al": {"shortest_A": 1.84, "within_2.14_A": {"for_each_atom": 2.0, "mean_A": 1.84}}}, "the_leads'_atoms_that_it_touches_beyond_that_range": {"Al": {"atoms": 10}}}, "the leads' deeper relaxed planes": {"lower Al": {"Al": {"atoms": 18}}, "upper Al": {"Al": {"atoms": 18}}}}, "notes": ["From the bottom up, the repeat's layers of atoms around the F are 9 Al / 5 F + 1 Al / 9 Al, with 1.9 and 1.9 Å between their mean heights. The plane there that the fewest bonds between the leads' atoms cross has 11% as many as in the lower crystal, counting a bond as fading from 2.91 to 3.25 Å.", "On parting, 1 Al of the leads moved by over 1 Å (up to 3.0), and the work includes whatever that rebuilding gains.", "A small or negative work, as in RPBE, is unsure, since these methods have no long-range dispersion and only r²SCAN relaxed the gap."], "structure": {"about": "The relaxed slab. Its first 18 atoms and its next 18 are perfect crystal, which the lower and the upper lead continue.", "cell_A": [[8.4739, 0.0, 0.0], [-4.237, 7.3386, 0.0], [0.0, 0.0, 36.0]], "atoms_A": [["Al", 2.825, 3.262, 8.806], ["Al", 1.412, 5.708, 8.806], ["Al", 4.237, 0.815, 8.806], ["Al", 5.649, 3.262, 8.806], ["Al", 4.237, 5.708, 8.806], ["Al", 7.062, 0.815, 8.806], ["Al", 0.0, 3.262, 8.806], ["Al", -1.412, 5.708, 8.806], ["Al", 1.412, 0.815, 8.806], ["Al", 1.412, 4.077, 6.5], ["Al", 0.0, 6.523, 6.5], ["Al", 2.825, 1.631, 6.5], ["Al", 4.237, 4.077, 6.5], ["Al", 2.825, 6.523, 6.5], ["Al", 5.649, 1.631, 6.5], ["Al", -1.412, 4.077, 6.5], ["Al", -2.825, 6.523, 6.5], ["Al", 0.0, 1.631, 6.5], ["Al", 1.414, 0.822, 26.635], ["Al", -1.41, 5.715, 26.635], ["Al", 0.002, 3.269, 26.635], ["Al", 7.064, 0.822, 26.635], ["Al", 4.239, 5.715, 26.635], ["Al", 5.651, 3.269, 26.635], ["Al", 4.239, 0.822, 26.635], ["Al", 1.414, 5.715, 26.635], ["Al", 2.827, 3.269, 26.635], ["Al", 0.002, 1.638, 28.942], ["Al", -2.823, 6.53, 28.942], ["Al", -1.41, 4.084, 28.942], ["Al", 5.651, 1.638, 28.942], ["Al", 2.827, 6.53, 28.942], ["Al", 4.239, 4.084, 28.942], ["Al", 2.827, 1.638, 28.942], ["Al", 0.002, 6.53, 28.942], ["Al", 1.414, 4.084, 28.942], ["Al", 7.075, 0.856, 15.882], ["Al", 5.649, 3.273, 15.67], ["Al", 4.248, 5.685, 15.877], ["Al", 1.412, 0.765, 15.652], ["Al", -0.059, 3.291, 15.68], ["Al", -1.425, 5.685, 15.877], ["Al", 4.222, 0.856, 15.882], ["Al", 2.882, 3.291, 15.68], ["Al", 1.412, 2.429, 17.721], ["Al", 5.649, 1.622, 13.422], ["Al", 4.241, 4.105, 13.386], ["Al", 2.827, 6.538, 13.461], ["Al", -0.016, 1.638, 13.426], ["Al", -1.417, 4.105, 13.386], ["Al", -2.825, 6.505, 13.401], ["Al", 2.84, 1.638, 13.426], ["Al", 1.412, 4.096, 13.426], ["Al", -0.004, 6.538, 13.461], ["Al", 4.235, 2.449, 11.113], ["Al", 2.819, 4.901, 11.104], ["Al", 5.649, -0.003, 11.112], ["Al", -1.411, 2.449, 11.113], ["Al", -2.825, 4.899, 11.092], ["Al", -0.001, 0.004, 11.11], ["Al", 1.412, 2.45, 11.138], ["Al", 0.005, 4.901, 11.104], ["Al", 2.826, 0.004, 11.11], ["Al", 1.412, 5.675, 19.57], ["Al", 2.882, 3.292, 19.761], ["Al", 4.222, 0.858, 19.56], ["Al", -1.425, 5.687, 19.565], ["Al", -0.058, 3.293, 19.761], ["Al", 1.412, 0.767, 19.79], ["Al", 4.249, 5.686, 19.565], ["Al", 5.649, 3.275, 19.772], ["Al", 7.076, 0.858, 19.559], ["Al", -0.003, 6.542, 21.98], ["Al", 1.413, 4.1, 22.015], ["Al", 2.841, 1.642, 22.016], ["Al", -2.824, 6.509, 22.041], ["Al", -1.416, 4.109, 22.055], ["Al", -0.015, 1.642, 22.016], ["Al", 2.828, 6.542, 21.98], ["Al", 4.242, 4.109, 22.055], ["Al", 5.65, 1.626, 22.02], ["Al", 2.827, 0.009, 24.332], ["Al", 0.006, 4.906, 24.338], ["Al", 1.414, 2.455, 24.304], ["Al", 0.0, 0.009, 24.332], ["Al", -2.823, 4.904, 24.35], ["Al", -1.41, 2.454, 24.329], ["Al", 5.651, 0.002, 24.33], ["Al", 2.821, 4.906, 24.338], ["Al", 4.237, 2.454, 24.329], ["F", -1.406, 5.732, 17.721], ["F", 4.273, 0.781, 17.721], ["F", 7.024, 0.78, 17.721], ["F", 4.229, 5.732, 17.721], ["Al", 1.412, 5.673, 15.872], ["F", 1.412, 5.755, 17.721]]}, "run_times": ["r²SCAN relaxation of a bulk crystal, in our DFT code (1 atoms): 5 s on 16 vCPUs (AMD EPYC).", "r²SCAN relaxation of the bulk crystals on their common plane lattice, in our DFT code (1 atoms): 5 s on 16 vCPUs (AMD EPYC).", "search for the stack's forms with the learned potentials PET-MAD-XS and PET-MAD, 4 runs (96 atoms): 1,251 to 1,984 s each on 16 vCPUs (AMD EPYC).", "r²SCAN relaxation of the stack, in our DFT code, 13 runs (95 to 98 atoms): 45 to 232 s each on 16 vCPUs (AMD EPYC, AMD EPYC 9755, Intel Xeon, Intel Xeon 6975P-C).", "r²SCAN single point of a strained bulk crystal, in our DFT code (1 atoms): 7 s on 16 vCPUs (AMD EPYC).", "r²SCAN single point, in our DFT code, 5 runs (45 to 96 atoms): 108 to 449 s each on 16 vCPUs (AMD EPYC, Intel Xeon 6975P-C, Intel Xeon Platinum 8488C).", "search for the weakest cut with the learned potentials PET-MAD-XS and PET-MAD, 2 runs (96 atoms): 307 to 492 s each on 16 vCPUs (AMD EPYC).", "r²SCAN relaxation of one of the parted halves, in our DFT code, 12 runs (44 to 52 atoms): 28 to 129 s each on 16 vCPUs (AMD EPYC, AMD EPYC 9755, Intel Xeon, Intel Xeon 6975P-C).", "PBEsol relaxation of a bulk crystal, in our DFT code (1 atoms): 5 s on 16 vCPUs (AMD EPYC).", "PBEsol single point, in our DFT code, 3 runs (45 to 96 atoms): 143 to 277 s each on 16 vCPUs (AMD EPYC 9755, Intel Xeon, Intel Xeon 6975P-C).", "RPBE relaxation of a bulk crystal, in our DFT code (1 atoms): 5 s on 16 vCPUs (Intel Xeon Platinum 8488C).", "RPBE single point, in our DFT code, 3 runs (45 to 96 atoms): 109 to 293 s each on 16 vCPUs (Intel Xeon, Intel Xeon 6975P-C).", "r²SCAN transmission in our DFT code, 3 runs (186 atoms): 60 to 62 s each on one H100.", "PBEsol transmission in our DFT code (186 atoms): 51 s on one H100.", "LAK transmission in our DFT code (186 atoms): 60 s on one H100."]}